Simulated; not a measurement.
{"formula": "Pd4Pt", "space_group": "R-3m", "property": "plasma frequency and Fermi velocity", "method": {"name": "r²SCAN", "program": "The DFT code and BoltzTraP2 26.3.1", "known_error": "In our tests on 28 metals, its plasma frequencies missed the measured ones by 13% in the median and were mostly too high, most of all in the magnets Fe and FeSn, at 1.7 and 2.6 times the measured."}, "notes": ["BoltzTraP2 interpolated the bands from 2041 irreducible k-points. The sums over the Fermi surface are at 300 K, without spin–orbit coupling. The plasma frequency is Drude's, unscreened. All electrons are taken to have one mean free path λ, which isn't calculated. Correlations that make electrons heavier are left out.", "These are the figures of the magnetic order that is given, and can change much with that order."], "caution": "The crystal's structure or ground state is in some doubt; see the notes after the results.", "structure": {"cell": {"a": 2.764, "c": 34.023}, "sites": [["Pd", "6c", 0, 0, 0.1999], ["Pd", "6c", 0, 0, 0.4005], ["Pt", "3a", 0, 0, 0]], "relaxed_in": "r²SCAN", "starting_structure": "a calculated one from the Alexandria database"}, "values": {"plasma_frequency_eV": 6.96, "rms_fermi_velocity_1e5_m_per_s": 4.31, "resistivity_times_mean_free_path_1e-16_ohm_m2": 5.6, "lowest_plasma_frequency_eV": 6.24, "highest_plasma_frequency_eV": 7.29, "resistivity_times_mean_free_path_along_best_axis_1e-16_ohm_m2": 5.15, "resistivity_times_mean_free_path_along_worst_axis_1e-16_ohm_m2": 6.78, "spin_polarisation_of_current_percent": -9}, "ground_state": {"method": "r²SCAN", "program": "dft", "energy_above_hull_meV_per_atom": 7, "magnetic_order": "ferromagnetic"}, "notes_on_the_results": {"notes": ["The plasma frequency is 7.29 eV in the ab plane and 6.24 along c, with a root mean square of 6.96.", "The resistivity times λ is 5.15 × 10⁻¹⁶ Ω m² in the ab plane and 6.78 along c, with a harmonic mean of 5.60.", "The mean plasma frequency is 4.70 eV for the majority spin and 5.13 eV for the minority spin, which add in squares. In these sums the two spins have 0.29 and 1.20 states per eV and atom, with root-mean-square velocities of 6.62 and 3.54 × 10⁵ m/s. With one relaxation time, the current's spin polarisation is 9%, in favour of the minority spin.", "The remaining notes are on the crystal's structure and ground state.", "DFT often gives a metal weak moments that the real one lacks, so this one's may not be real."]}, "run_times": {"this_property": ["r²SCAN single point with band energies, 11 runs (5 atoms, 1,568 k-points, spin-polarised): from 9 s (bands at 132 k-points) to 29 s (bands at 510 k-points) on 16 vCPUs, summing to 2.9 min.", "BoltzTraP2, band interpolation and Boltzmann transport, 4 runs (5 atoms): from 30 s (26 bands, 299 irreducible k-points) to 70 s (27 bands, 2,041 irreducible k-points) on 4 vCPUs (AMD EPYC), summing to 3.1 min.", "Together these used 59 vCPU-minutes."]}}